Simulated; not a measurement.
{"formula": "BaMnO3", "space_group": "P6_3cm", "property": "effective masses", "method": {"name": "r²SCAN+U without spin–orbit coupling or phonons, as the bare bands' conductivity masses, averaged over each edge's carriers at 300 K", "program": "The DFT code and BoltzTraP2 26.3.1"}, "notes": ["A carrier's mass is the harmonic mean over directions.", "The distance to the next band is the least at one k-point, among the states within 0.1 eV of the edge.", "The moments are held in their order, which a real crystal may have lost at 300 K. Another order, even of nearly the same energy, can halve or double a heavy mass.", "These masses can depend strongly on the U, and with the same U two codes differed by a quarter in one of our tests. Real carriers in such a crystal may hop as small polarons, which are left out.", "The remaining notes are on the crystal's structure and ground state.", "In our tests on oxides, the gap in r²SCAN with a U missed measured ones by 0.5 eV on average, and was about as often too wide as too narrow.", "r²SCAN+U can choose the wrong magnetic order, or give one to a crystal that really has none."], "caution": "Some of these results are doubtful; see the notes after them.", "values": {"electron_mass_mₑ": 3.8, "electron_masses_by_direction_mₑ": {"in the ab plane": 7.5, "along c": 1.9}, "electron_density_of_states_mass_mₑ": 6.6, "effective_density_of_conduction_states_at_300_K_per_cm3": 4.2e+20, "conduction_bottom_at": "Γ", "distance_to_the_next_conduction_band_of_its_spin_eV": 0.0, "hole_mass_mₑ": 4.3, "hole_masses_by_direction_mₑ": {"in the ab plane": 5.1, "along c": 3.3}, "hole_density_of_states_mass_mₑ": 4.7, "effective_density_of_valence_states_at_300_K_per_cm3": 2.5e+20, "valence_top_at": "Γ", "distance_to_the_next_valence_band_of_its_spin_eV": 0.02}, "structure": {"cell": {"a": 9.906, "c": 4.868}, "sites": [["Ba", "6c", 0.3338, 0, 0], ["Mn", "2a", 0, 0, 0.1895], ["Mn", "4b", "1/3", "2/3", 0.2933], ["O", "6c", 0.1477, 0, 0.4375], ["O", "12d", 0.1856, 0.5188, 0.5448]], "relaxed_in": "r²SCAN+U (U = 1.7 eV on Mn)", "starting_structure": "a measured one from the Crystallography Open Database"}, "ground_state": {"method": "r²SCAN+U", "program": "dft", "energy_above_hull_meV_per_atom": 0, "magnetic_order": "antiferromagnetic"}, "notes_on_the_results": {"notes": ["Two bands of one spin meet at the conduction bottom."], "on_the_method": {"known_error": "We have no test on magnets or on bands as narrow as its electrons' and holes', whose masses depend strongly on the functional and the U, and whose real carriers often hop as small polarons."}}, "run_times": {"this_property": ["r²SCAN+U single point with band energies, 5 runs (30 atoms, 128 k-points, spin-polarised): from 68 s (bands at 41 k-points) to 3.7 min (bands at 320 k-points) on 16 vCPUs (AMD EPYC), summing to 15 min.", "BoltzTraP2, band interpolation and Boltzmann transport (30 atoms, 32 bands, 486 irreducible k-points): 10 s on 4 vCPUs (AMD EPYC).", "Together these used 3.9 vCPU-hours."]}}